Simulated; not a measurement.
{"formula": "La2CuSbS5", "space_group": "Cmc2_1", "property": "refractive index and optical absorption", "method": {"name": "r²SCAN by independent particles, moved to HSE06's gap, without excitons, local fields, phonons or spin–orbit coupling", "program": "dft", "known_error": "In our tests on 54 crystals with direct gaps over 1.2 eV, it missed the refractive index measured below the gap by 3% on average, while Abbe numbers were about a quarter too high, and absorption near the edge was often only half the measured."}, "notes": ["If p, d or f levels of Sb form a band edge, spin–orbit coupling mixes them, which can brighten a weak or forbidden transition, though not one that parity forbids, and can shrink the spread between polarisations. r²SCAN misplaces the f levels of La, so the transitions from or to them are unreliable.", "The onsets share the error of HSE06's gap. In our tests on 80 compounds of Cu or Ag, HSE06 missed the measured gap by 0.35 eV on average, and was usually too narrow.", "Coordinates of k are in the reciprocal axes of the conventional cell.", "The remaining notes are on the crystal's structure and ground state.", "r²SCAN puts Cu's and Ag's filled d levels too high, so such a compound's gap is typically 0.6 to 1.1 eV too narrow, and can close."], "caution": "The crystal's structure or ground state is in some doubt; see the notes after the results.", "values": {"refractive_index_at_long_wavelengths": 3.18, "electronic_permittivity": 10.1, "refractive_index_at_589_nm": 3.12, "refractive_index_at_589_nm_by_polarisation": {"along a": 3.4, "along b": 2.98, "along c": 3.03}, "birefringence_at_long_wavelengths": 0.366, "birefringence_at_589_nm": 0.417, "abbe_number": null, "onset_of_direct_absorption_at_1_per_μm_eV": 1.25, "onset_above_band_gap_eV": 0.15, "onset_of_direct_absorption_at_10_per_μm_eV": 1.81, "direct_absorption_at_589_nm_per_μm": 16, "efficiency_of_an_ideal_solar_cell_0.5_μm_thick_by_direct_absorption_percent": 27.8}, "structure": {"cell": {"a": 4.065, "b": 17.515, "c": 11.884}, "sites": [["La", "4a", 0, 0.119, 0], ["La", "4a", 0, 0.1237, 0.3713], ["Cu", "4a", 0, 0.2479, 0.5665], ["Sb", "4a", 0, 0.4072, 0.2033], ["S", "4a", 0, 0.0317, 0.6041], ["S", "4a", 0, 0.2988, 0.3719], ["S", "4a", 0, 0.3083, 0.0291], ["S", "4a", 0, 0.3518, 0.6816], ["S", "4a", 0, 0.495, 0.3867]], "relaxed_in": "r²SCAN", "starting_structure": "a calculated one from the Alexandria database"}, "ground_state": {"method": "r²SCAN", "program": "dft", "energy_above_hull_meV_per_atom": 92, "magnetic_order": "none"}, "notes_on_the_results": {"notes": ["Every transition is moved up by 0.35 eV, which makes the least direct gap 1.23 eV, as in HSE06. The band gap in HSE06 is 1.10 eV, and without phonons nothing is absorbed between the two.", "The transition across r²SCAN's least direct gap, at a point near k = (0.52, 0, 0), is weak: its Kane energy 2|p|²/m is 0.39 eV, as a mean over polarisations (0.00 along a, 1.2 along b and 0.00 along c). The first transition at that point whose mean Kane energy is 1 eV or more lies 2.25 eV higher.", "Some polarisation reaches 1 per μm at 1.23 eV, and at 1.42 eV all of them do, a spread of 0.19 eV. By axis, it is first reached at 1.42 eV along a, 1.23 eV along b and 1.32 eV along c.", "Up to 8 eV, the mean ε₂, smoothed by 0.1 eV, has peaks of 6.8 at 1.9 eV and 9.4 at 4.4 eV.", "Light of 589 nm lies above the direct gap, so the index there is the real part of a complex one, which we haven't tested and which can change fast with the wavelength. The mean index doesn't rise from 656 nm to 486, where it is 3.81 and 3.57, so it has no Abbe number.", "Sunlight (AM1.5G) offers 44.2 mA/cm² above the band gap of 1.10 eV, of which a film 500 nm thick on a mirror, with no reflection at its front, absorbs 37.5 by direct transitions. With only the radiative loss of a perfect absorber with that gap, a film's efficiency would be 27.8%.", "The remaining notes are on the crystal's structure and ground state.", "Another structure of this formula, one from the Materials Project in space group Ima2, lies 90 meV per atom below the crystal."]}, "run_times": {"this_property": ["HSE06 single point with band energies (18 atoms, 60 k-points, bands at 8 k-points): 37 s on 32 vCPUs (AMD EPYC).", "HSE06 single point (18 atoms, 60 k-points): 28 s on 32 vCPUs (AMD EPYC).", "r²SCAN single point with independent-particle optics (18 atoms, 80 k-points, 213 bands, k·p interpolation between the k-points): 3.4 min on 4 vCPUs (AMD EPYC).", "r²SCAN single point with independent-particle optics (18 atoms, 80 k-points, 1 k-point for the optics, 75 empty bands): 89 s on 4 vCPUs (AMD EPYC).", "Together these used 54 vCPU-minutes."]}}